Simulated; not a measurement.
{"material": "amorphous Si₅₈Al₃₅Ca₇ oxynitride with 14% N", "family": "silicate glasses and oxynitrides", "design": {"base": "Si", "second": "Ca", "second_percent": 7, "third": "Al", "third_percent": 35, "fourth": null, "fourth_percent": 0, "nitrogen": 14}, "nominal_atomic_percent": {"Al": 13.26, "Ca": 2.65, "N": 8.7, "O": 53.43, "Si": 21.97}, "method": "One cell of this glass, which learned potentials quenched from the melt and DFT then relaxed. One cell's values scatter about the glass's. Springs kept the hot anions from pairing. So fast a quench leaves more disorder than a real glass has, and the composition may really crystallise or unmix. VASP then calculated the cells in r²SCAN+rVV10 at one k-point, without spin. A cell counts as relaxed if no force is over 0.15 eV/Å. A learned potential proposes how the ions follow a strain or a field, and directions in which it slides are pinned. That can leave one cell's modulus a fifth too high. The moduli are Voigt's averages, an upper bound. Neighbours are counted within 1.32 times the cation's usual distance to its three nearest anions, and their means are over the cations. The mean bond length averages each kind of bond's median. The formation energy is from the elements' crystals and molecules, whose runs had their own cutoff and k-meshes, with no correction. The electrons' responses are plain r²SCAN's. The spectrum is of independent electrons on a finer mesh, with the empty bands raised by HSE06's shift. Tauc's line is fitted where α is 30,000 to 200,000 per cm, and no gap is given where it ends well below the cells' lowest transitions. The index is at 633 nm, from ε∞ in a finite field, with that spectrum's dispersion.", "check_against_measurements": {"summary": "Against measurements on dense films and bulk glasses of oxides and oxynitrides, this method's mean error, and its root-mean-square error in a change, were: density 1% low and 5% (45 cases); Young's modulus 18% low and 21% (29 cases); index 1% high and 3% (34 cases); dielectric constant κ 3% low and 37% (76 cases); Tauc gap 13% low and 23% (31 cases, and 1 with no value). Over amorphous materials of all sorts, they were 1% high and 2% for 50 bond lengths, and 1% high and 13% for 53 coordination numbers. No formation energy or thermal conductivity was compared.", "properties": {"density": {"bar": "met", "least_change_taken_as_resolved": "12%"}, "Young's modulus": {"bar": "missed, with an error in a change of 21% (23% among films), against a bar of 11% and 64% for predicting no change", "least_change_taken_as_resolved": "26%"}, "refractive index": {"bar": "missed, with an error in a change of 4.1% among films, against a bar of 3.5% and 19% for predicting no change", "least_change_taken_as_resolved": "7%"}, "dielectric constant κ": {"bar": "missed, with an error in a change of 37% (45% among films), against a bar of 15% and 90% for predicting no change", "least_change_taken_as_resolved": "57%"}, "Tauc gap": {"bar": "missed, with an error in a change of 23%, against a bar of 9% and 39% for predicting no change", "least_change_taken_as_resolved": "26%"}, "mean bond length": {"bar": "missed, with an error in a change of 2.7% among films, against a bar of 2% and 22% for predicting no change", "least_change_taken_as_resolved": "4%"}, "mean coordination number": {"bar": "missed, with an error in a change of 13% (15% among films), against a bar of 10% and 69% for predicting no change", "least_change_taken_as_resolved": "17%"}}}, "atoms_in_the_cell": {"Al": 14, "Ca": 2, "N": 8, "O": 55, "Si": 22}, "density_g_per_cm3": 2.517, "youngs_modulus_gpa": 83.266, "mean_coordination": 4.158, "mean_bond_length_angstrom": 1.766, "formation_energy_ev_per_atom": -2.787, "static_dielectric_constant": 5.956, "refractive_index": 1.583, "tauc_gap_ev": 6.098, "bulk_modulus_gpa": 45.7, "shear_modulus_gpa": 34.8, "electronic_dielectric_constant": 2.469, "hse06_gap_between_levels_at_gamma_ev": 4.878, "failures": [], "structure_from_the_learned_potential": {"cubic_cell_side_angstrom": 11.151, "positions_angstrom": {"Al": [[7.817, 6.342, 8.042], [3.548, 7.998, 6.685], [3.492, 2.594, 2.209], [8.831, 1.632, 8.044], [3.565, 8.429, 2.693], [9.709, 5.033, 4.671], [1.343, 8.435, 0.079], [9.218, 6.95, 10.642], [0.329, 3.548, 2.761], [6.055, 6.265, 10.769], [2.412, 5.361, 6.14], [9.555, 4.252, 9.12], [8.577, 8.005, 5.579], [2.275, 2.395, 4.826]], "Ca": [[2.429, 10.365, 8.757], [8.518, 4.361, 1.525]], "N": [[2.983, 3.493, 9.897], [5.262, 7.933, 10.778], [3.717, 4.277, 1.477], [2.551, 9.507, 3.97], [9.435, 5.573, 7.924], [9.331, 9.733, 5.299], [5.429, 5.086, 3.779], [4.326, 5.657, 10.017]], "O": [[1.02, 10.125, 10.741], [0.034, 7.268, 0.397], [7.59, 6.406, 9.848], [9.82, 6.662, 5.526], [8.637, 6.769, 1.149], [8.145, 1.819, 1.056], [9.514, 8.419, 9.793], [4.404, 2.532, 3.698], [10.98, 7.786, 7.604], [10.218, 2.862, 8.138], [1.858, 5.626, 11.047], [8.197, 5.196, 3.728], [8.714, 8.488, 3.228], [4.184, 1.393, 1.196], [4.778, 9.39, 1.956], [1.472, 0.038, 1.978], [11.126, 4.462, 1.29], [2.837, 0.808, 5.226], [0.724, 10.567, 5.863], [8.438, 0.968, 9.582], [4.327, 7.818, 8.188], [1.85, 2.659, 3.063], [5.77, 3.389, 5.807], [2.565, 8.101, 10.021], [0.842, 2.579, 5.827], [9.531, 3.652, 5.72], [8.997, 0.042, 2.924], [11.031, 9.525, 3.114], [9.823, 1.108, 6.535], [10.061, 2.476, 2.625], [3.045, 6.872, 5.565], [5.636, 10.66, 10.995], [3.771, 0.863, 9.864], [3.043, 9.656, 6.624], [5.135, 3.398, 8.337], [6.643, 5.245, 7.461], [10.389, 0.566, 0.741], [6.633, 7.164, 2.853], [10.042, 10.166, 7.852], [6.14, 2.013, 10.61], [3.946, 6.794, 2.318], [7.521, 2.627, 7.582], [1.706, 1.268, 8.492], [7.118, 7.042, 5.322], [1.995, 8.634, 1.709], [6.11, 5.37, 1.118], [8.405, 3.5, 10.279], [0.734, 5.42, 6.616], [3.21, 5.144, 7.645], [8.351, 8.057, 7.431], [0.02, 4.814, 3.849], [7.246, 9.004, 1.058], [3.16, 3.985, 5.223], [1.517, 1.643, 11.103], [10.237, 5.41, 10.359]], "Si": [[4.029, 7.44, 9.736], [0.813, 0.306, 0.516], [2.33, 10.46, 5.367], [4.945, 0.969, 11.023], [5.663, 9.246, 0.63], [4.755, 3.774, 4.64], [7.758, 2.011, 10.602], [6.351, 3.671, 7.288], [9.721, 8.624, 8.247], [7.814, 7.861, 2.025], [3.956, 4.386, 8.788], [6.832, 6.067, 4.054], [1.422, 9.779, 2.768], [4.795, 5.438, 2.176], [10.334, 10.651, 6.312], [9.432, 1.208, 1.871], [0.315, 5.65, 0.298], [10.568, 2.718, 6.461], [2.433, 1.891, 9.745], [9.541, 9.837, 3.621], [10.613, 6.289, 6.988], [3.194, 4.695, 11.096]]}}, "structure_relaxed_by_dft": {"cubic_cell_side_angstrom": 11.091, "positions_angstrom": {"Al": [[7.77, 6.327, 7.996], [3.616, 7.924, 6.632], [3.461, 2.537, 2.193], [8.813, 1.592, 8.035], [3.541, 8.365, 2.674], [9.674, 5.039, 4.651], [1.341, 8.39, 0.042], [9.183, 6.925, 10.606], [0.334, 3.531, 2.772], [6.038, 6.208, 10.716], [2.427, 5.348, 6.06], [9.497, 4.242, 9.084], [8.521, 7.978, 5.534], [2.275, 2.369, 4.813]], "Ca": [[2.299, 10.305, 8.634], [8.439, 4.328, 1.529]], "N": [[2.936, 3.482, 9.802], [5.243, 7.873, 10.749], [3.699, 4.216, 1.459], [2.53, 9.441, 3.935], [9.403, 5.579, 7.899], [9.289, 9.7, 5.299], [5.402, 5.037, 3.76], [4.319, 5.612, 9.953]], "O": [[0.989, 10.074, 10.656], [0.021, 7.24, 0.383], [7.566, 6.375, 9.805], [9.783, 6.66, 5.501], [8.598, 6.736, 1.171], [8.056, 1.826, 1.073], [9.446, 8.412, 9.779], [4.408, 2.479, 3.657], [10.93, 7.803, 7.591], [10.173, 2.859, 8.115], [1.865, 5.623, 10.989], [8.163, 5.19, 3.712], [8.638, 8.426, 3.281], [4.106, 1.335, 1.16], [4.754, 9.351, 1.963], [1.448, 0.047, 1.954], [0.006, 4.432, 1.303], [2.849, 0.791, 5.209], [0.751, 10.502, 5.879], [8.386, 0.94, 9.565], [4.395, 7.75, 8.13], [1.838, 2.621, 3.06], [5.79, 3.323, 5.756], [2.56, 8.074, 9.91], [0.852, 2.585, 5.804], [9.481, 3.656, 5.69], [8.915, 0.043, 2.928], [10.953, 9.458, 3.075], [9.783, 1.122, 6.497], [9.994, 2.474, 2.632], [3.11, 6.835, 5.468], [5.589, 10.588, 10.897], [3.7, 0.845, 9.76], [3.077, 9.571, 6.578], [5.081, 3.335, 8.26], [6.615, 5.19, 7.441], [10.29, 0.563, 0.739], [6.564, 7.127, 2.839], [9.978, 10.166, 7.852], [6.063, 2.006, 10.534], [3.911, 6.733, 2.281], [7.499, 2.577, 7.561], [1.625, 1.277, 8.403], [7.059, 7.005, 5.321], [1.992, 8.587, 1.666], [6.101, 5.296, 1.115], [8.329, 3.49, 10.226], [0.771, 5.453, 6.589], [3.228, 5.16, 7.569], [8.297, 8.041, 7.399], [0.06, 4.81, 3.856], [7.226, 8.986, 1.077], [3.171, 3.937, 5.199], [1.456, 1.656, 11.012], [10.172, 5.364, 10.336]], "Si": [[4.036, 7.405, 9.674], [0.773, 0.312, 0.495], [2.344, 10.38, 5.336], [4.875, 0.943, 10.919], [5.641, 9.2, 0.636], [4.754, 3.714, 4.609], [7.681, 2.002, 10.551], [6.329, 3.615, 7.251], [9.647, 8.617, 8.232], [7.765, 7.824, 2.04], [3.935, 4.363, 8.711], [6.781, 6.035, 4.045], [1.408, 9.719, 2.734], [4.768, 5.38, 2.16], [10.294, 10.61, 6.301], [9.347, 1.209, 1.879], [0.324, 5.622, 0.309], [10.515, 2.721, 6.439], [2.375, 1.889, 9.652], [9.48, 9.788, 3.624], [10.576, 6.299, 6.966], [3.18, 4.657, 11.024]]}}, "run_times": ["melt and quench on the learned potential PET-MAD-S 1.6 (with VASP's single points, to correct its pressure), 6 runs (98 to 101 atoms): 6,014 to 8,423 s each on 4 vCPUs (AMD EPYC).", "r²SCAN+rVV10 relaxation in VASP, 6 runs (98 to 101 atoms): 360 to 756 s each on 16 vCPUs (AMD EPYC, Intel Xeon).", "r²SCAN response to a field in VASP, 4 runs (100 to 101 atoms): 1,109 to 1,699 s each on 16 vCPUs (AMD EPYC, Intel Xeon).", "r²SCAN+rVV10 force constants in VASP, 4 runs (100 to 101 atoms): 394 to 684 s each on 16 vCPUs (AMD EPYC, Intel Xeon).", "r²SCAN+rVV10 elastic constants in VASP, 6 runs (98 to 101 atoms): 814 to 1,088 s each on 16 vCPUs (AMD EPYC, Intel Xeon).", "HSE06 levels in VASP, 4 runs (100 to 101 atoms): 140 to 217 s each on 16 vCPUs (AMD EPYC, Intel Xeon).", "r²SCAN optical spectrum in VASP, 4 runs (100 to 101 atoms): 568 to 705 s each on 16 vCPUs (AMD EPYC).", "r²SCAN response to a field in VASP (again, by damped steps, as the Born charges had missed their sum rule) (101 atoms): 1,323 s on 16 vCPUs (Intel Xeon)."]}